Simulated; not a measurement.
{"formula": "Rb2LiMoF6", "space_group": "Fm-3m", "property": "orbital make-up of the electronic states", "method": {"name": "r²SCAN+U (U = 2.7 eV on Mo), with Löwdin's projections of the states", "program": "our DFT code", "known_error": "In our tests on eleven compounds of Cr to Ni, VASP's U, which acts on other orbitals than our DFT code's, gave the d states 1 to 9 points more of the valence edge, in one made the lowest empty state another band's, and moved the d states' centre up by up to 0.4 eV and the anion's p down by up to 0.6 in the five where those were compared, while another choice of orbitals often changes a share by 10 to 60% of itself."}, "notes": ["Our DFT code projects the states on free atoms' orbitals, made orthogonal by Löwdin's method, and our own script averages over energy, so counts and shares are approximate.", "A shell's centre is the mean energy of the middle 80% of its filled states, over all its element's atoms, and its marks are the means around their 10% and 90% points. Its count includes its share of the bonds, so a formally empty shell has one too.", "What a shell has below the lowest energy that is counted, as in the 2s bands of N, O and F, is left out, so its count can be short.", "Energies are from the valence-band top, and states are counted down to −12 eV, or −17 for Rb 4p. A shell may have gaps between its marks, so its centre is a mean and needn't be a level. Weight in a distant band can pull a mark far out, and the centre too.", "The U lowers the filled states of the shell that it acts on and raises the empty ones, so these figures depend on its size.", "The shares of the highest filled and the lowest empty state are means over any states that are degenerate with them. Those within 0.3 eV can differ, since a flatter band nearby can outweigh that state.", "The rest of the states lies in shells that aren't named, such as most elements' outer s, or in no orbital, as between the atoms. Most metals' empty p shells aren't projected on, so their neighbours' counts and shares take in part of that weight.", "These states are calculated without spin–orbit coupling, which would split Rb 4p.", "The remaining notes are on the crystal's structure and ground state.", "The gap in r²SCAN+U may be too narrow, but a U on Mo or W can also open a gap in a crystal that is really a metal.", "r²SCAN+U can choose the wrong magnetic order, or give one to a crystal that really has none."], "caution": "The crystal's structure or ground state is in some doubt; see the notes after the results.", "structure": {"cell": {"a": 8.342}, "sites": [["Rb", "8c", 0.25, 0.25, 0.25], ["Li", "4a", 0, 0, 0], ["Mo", "4b", 0.5, 0.5, 0.5], ["F", "24e", 0.2518, 0, 0]], "relaxed_in": "r²SCAN+U (U = 2.7 eV on Mo)", "starting_structure": "a calculated one from the Materials Project"}, "values": {"filled_shells": {"Rb 4p": {"electrons_per_atom": 6.0, "centre_eV": -9.3, "lower_mark_eV": -9.5, "upper_mark_eV": -8.7}, "Mo 4d": {"electrons_per_atom": 3.9, "centre_eV": -2.48, "lower_mark_eV": -5.4, "upper_mark_eV": -0.1}, "F 2p": {"electrons_per_atom": 5.7, "centre_eV": -4.0, "lower_mark_eV": -5.3, "upper_mark_eV": -3.1}}, "shares_within_0.3_eV_of_the_valence_band_top_percent": {"Mo 4d": 66, "F 2p": 32, "the rest": 2}, "shares_within_0.3_eV_of_the_conduction_band_bottom_percent": {"Mo 4d": 88, "F 2p": 9, "the rest": 3}, "shares_of_the_highest_filled_state_percent": {"Mo 4d": 64, "F 2p": 34, "the rest": 1}, "shares_of_the_lowest_empty_state_percent": {"Mo 4d": 88, "F 2p": 8, "the rest": 3}}, "ground_state": {"method": "r²SCAN+U", "program": "our DFT code", "energy_above_hull_meV_per_atom": 0, "magnetic_order": "antiferromagnetic", "kind_of_order_is_decided_in_this_method": false}, "notes_on_the_results": {"notes": ["The highest energy at which Rb 4p holds most of the states is −9.07 eV, and the next band begins 3.30 eV above that.", "The remaining notes are on the crystal's structure and ground state.", "The magnetic order is undecided, since the lowest states are too close to rank with confidence."]}, "run_times": {"this_property": ["Our DFT code, r²SCAN+U single point with density of states (20 atoms, 75 k-points, 700-point k-mesh for the density of states, spin-polarised): 49 s on 16 vCPUs (Intel Xeon)."]}}